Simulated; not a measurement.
{"formula": "TlBr", "space_group": "Pm-3m", "property": "the gap and the moments in HISS, a hybrid with two range separations", "method": {"name": "a middle-range hybrid, starting from the crystal as relaxed in r²SCAN+rVV10", "program": "dft", "run_in": "HISS", "in_general": "HISS has exact exchange only at middle range (Lucero et al., 2012). Spin–orbit coupling and zero-point motion are left out. Allowing for those, in our tests it usually beat HSE06 in main-group semiconductors above 1.5 eV (tetrahedral ones mostly within 0.3), copper and silver halides, and wide-gap ionic crystals, though there it stays too narrow. Narrower gaps were too wide, and transition-metal oxides' by up to 3 eV. The DFT code gives the levels and the moments, and our own scripts find the band edges among them.", "caveats": ["Spin–orbit coupling, which is left out, may narrow this gap. In our tests on 202 insulators with thallium, pooled over methods from PBE and r²SCAN to hybrids and G₀W₀, it took 0.15 eV off the gap in the median, and up to 1.0.", "The authors of HISS fitted its three parameters partly to the band gaps of a small set of solids, and this crystal may have been among them."]}, "notes": ["The DFT code calculated the crystal as relaxed in r²SCAN+rVV10, with no atom moved, in HISS, which has exact exchange only at middle range, on PBE: at most 36%, where two electrons are 0.8 Å apart, and none where they meet or are far apart."], "structure": {"cell": {"a": 3.946}, "sites": [["Tl", "1a", 0, 0, 0], ["Br", "1b", 0.5, 0.5, 0.5]], "relaxed_in": "r²SCAN+rVV10", "starting_structure": "a measured one from the Crystallography Open Database"}, "values": {"band_gap_by_HISS_in_eV": 2.68, "excess_of_the_least_direct_gap_over_the_band_gap_by_HISS_in_eV": 0}, "notes_on_the_results": {"notes": ["Band gap (HISS): 2.68 eV, direct, at X. Spin–orbit coupling, which is left out, may narrow this gap. In our tests on 202 insulators with thallium, pooled over methods from PBE and r²SCAN to hybrids and G₀W₀, it took 0.15 eV off the gap in the median, and up to 1.0. r²SCAN+rVV10's own gap is 2.18 eV, and direct."]}, "run_times": {"this_calculation": ["HISS single point with band energies (2 atoms, 128 k-points, bands at 1 k-point): 18 s on 16 vCPUs (Intel Xeon)."]}}